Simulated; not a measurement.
{"formula": "K2Co(OH)6", "space_group": "R-3", "property": "magnetic ordering temperature, exchange couplings and magnons", "method": {"name": "r²SCAN+U (U = 2.3 eV on Co) fit to collinear orders' energies, with a classical Monte Carlo", "program": "The DFT code and UppASD 6.0.2", "known_error": "On oxides and fluorides with a U it was mostly too low, and came within a quarter of the measured ordering temperature for 7 of 9 in our first test but only 1 of 11 in a second, where it gave 0.1 to 2 times the measured one, and it was far too high for a ferromagnetic iodide."}, "notes": ["These values belong to the calculated collinear order, which may well not be the real one, and another order would have others.", "The couplings are from the energies of collinear orders, with the relaxed crystal held. 6 runs were made, in cells of up to 30 atoms. The k-meshes have 40 to 49 points.", "They are fitted to E = −Σ J e·e over pairs of unit vectors, so a positive J favours parallel spins. There are 3 couplings, out to 8.4 Å, which take in those of longer bonds. They have as many terms as there are energies, so nothing tests the fit.", "The magnons are from linear spin-wave theory without anisotropy.", "The Curie–Weiss temperature is much rougher than an ordering temperature, and can have the wrong sign where couplings compete.", "A coupling's neighbours are the number of such pairs that an atom of its first site has, on average.", "With the same couplings, quantum spins S would have mean-field and Curie–Weiss temperatures (S + 1)/S times as large as these classical ones.", "With a U the couplings and magnons may still be too strong. Classical spins order too low, which can hide that in the temperature.", "The remaining notes are on the crystal's structure and ground state.", "In our tests on oxides, the gap in r²SCAN with a U missed measured ones by 0.5 eV on average, and was about as often too wide as too narrow.", "r²SCAN+U can choose the wrong magnetic order, or give one to a crystal that really has none."], "caution": "Some of these results are doubtful; see the notes after them.", "values": {"neel_temperature_K": null, "mean_field_temperature_K": 1.3, "curie_weiss_temperature_K": -2.5, "model_keeps_the_order": true, "magnon_bandwidth_meV": 0.97, "fastest_magnon_speed_km_per_s": 0.6, "slowest_magnon_speed_km_per_s": 0.06, "mean_spins_with_what_they_induce_μB": {"Co": 1.0}, "chief_couplings": [{"pair": "Co–Co", "distance_Å": 5.48, "neighbours": 6, "spins": "opposed", "J_meV": -0.08}, {"pair": "Co–Co", "distance_Å": 6.35, "neighbours": 6, "spins": "parallel", "J_meV": -0.03}, {"pair": "Co–Co", "distance_Å": 8.39, "neighbours": 6, "spins": "opposed", "J_meV": 0.0}]}, "structure": {"cell": {"a": 6.35, "c": 12.235}, "sites": [["K", "6c", 0, 0, 0.2879], ["Co", "3a", 0, 0, 0], ["O", "18f", 0.0601, 0.4727, 0.7548], ["H", "18f", 0.0269, 0.586, 0.7944]], "relaxed_in": "r²SCAN+U (U = 2.3 eV on Co)", "starting_structure": "a calculated one from the Open Quantum Materials Database"}, "ground_state": {"method": "r²SCAN+U", "program": "dft", "energy_above_hull_meV_per_atom": 21, "magnetic_order": "antiferromagnetic", "kind_of_order_is_decided_in_this_method": false}, "notes_on_the_results": {"notes": ["All of one atom's couplings add up to: Co +0.32 meV. In such a sum each counts as positive where it favours this order. In the model, parallel spins lie 0.48 meV per spin above this order, with the structure held.", "In the model this order is stable against every small turn, so no spiral, canting or other order lies lower.", "In a classical Monte Carlo (UppASD) it orders at 0.63 K, against 1.3 K in mean field. In two directions or three the order has next to no stiffness against a slow twist, since its couplings are weak there, or cancel. The Monte Carlo's figure then rests on what little holds the order together, and on the shape of the sample that was simulated, so it isn't given as a value. Whether and where the real crystal orders would also depend on quantum fluctuations and on the anisotropy, which is left out.", "The remaining notes are on the crystal's structure and ground state.", "The magnetic order is undecided, since the lowest states are too close to rank with confidence.", "The gap depends on the order: in r²SCAN+U and on the same k-points, another state, with a net moment of 1.0 μB per formula unit, has a gap that is 0.12 eV narrower."]}, "run_times": {"this_property": ["r²SCAN+U single point, 6 runs (30 atoms, spin-polarised): from 6 s (49 k-points) to 24 s (48 k-points) on 16 vCPUs, summing to 82 s.", "UppASD, classical Heisenberg Monte Carlo temperature scan with the model's ground state and spin waves (2 spins and 18 couplings per cell, supercells of some thousands of spins): 17 s on 16 vCPUs (Intel Xeon).", "Together these used 26 vCPU-minutes."]}}